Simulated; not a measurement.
{"formula": "Sn4Sb2P", "space_group": "R-3m", "property": "Mössbauer parameters", "of": {"nucleus": "121Sb"}, "method": {"name": "r²SCAN+rVV10", "program": "dft", "known_error": "In our tests its isomer shifts missed 16 measured ones by 0.5 mm/s on average, and its quadrupole couplings missed 83 measured ones of various elements, three of them Sb's, by 10% in the median."}, "notes": ["The parameters are for atoms at rest. Velocities are for the γ ray of 37.13 keV. The coupling is eQVzz, for the ground level's tabulated quadrupole moment Q of −543 mb (Stone, IAEA, INDC(NDS)-0833, 2021).", "The isomer shift is against InSb, from the density at the nucleus by a straight line that is fitted to the measured shifts of 16 sites. In our tests that line put InSb itself at +0.47 mm/s, and not at zero. How well it ranks similar crystals hasn't been tested.", "Spin–orbit coupling is left out, which can move the gradients at and beside Sn and Sb. In our tests it moved some heavy elements' by next to nothing, and Bi's in Bi₂Se₃ by over half."], "caution": "Some of these results are doubtful; see the notes after them.", "structure": {"cell": {"a": 4.212, "c": 36.912}, "sites": [["Sn", "6c", 0, 0, 0.1377], ["Sn", "6c", 0, 0, 0.2941], ["Sb", "6c", 0, 0, 0.4277], ["P", "3a", 0, 0, 0]], "relaxed_in": "r²SCAN+rVV10", "starting_structure": "a calculated one, made by putting other elements into a structure from the Materials Project or the Crystallography Open Database and relaxing it with the learned potential PET-OMat"}, "values": {"sites": {"Sb": {"isomer_shift_mm_per_s": -0.75, "quadrupole_coupling_mm_per_s": -1.24, "Vzz_1e21_V_per_m2": 2.84, "asymmetry": 0, "Vzz_axis": "along c"}}}, "ground_state": {"method": "r²SCAN+rVV10", "program": "dft", "energy_above_hull_meV_per_atom": 24, "magnetic_order": "none"}, "notes_on_the_results": {"notes": ["At Sb, a coarser mesh of k-points changes the quadrupole coupling by 0.06 mm/s.", "By Löwdin's projections, Sb's valence shell holds 1.62 s and 3.40 p electrons, of which the p orbital along the axis of Vzz holds 1.13 electrons, and the two across it 1.14 each on average. These counts move charge from anions to cations, so they compare only between sites with like neighbours, and to about 0.03 electron. In our tests an imbalance of under 0.2 electron followed the gradient poorly. In a few test crystals an s electron was worth about −19 mm/s of shift, and a p electron +1."]}, "run_times": {"this_property": ["r²SCAN+rVV10 single point with electric field gradients, 2 runs (7 atoms): 8 s (1,024 k-points) and 16 s (2,700 k-points) on 16 vCPUs (AMD EPYC).", "r²SCAN+rVV10 single point (7 atoms, 578 k-points): 27 s on 4 vCPUs (AMD EPYC).", "Together these used 8.2 vCPU-minutes."]}}